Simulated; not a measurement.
{"formula": "EuCuOSe", "space_group": "P4/nmm", "property": "electric field gradients and quadrupole couplings", "method": {"name": "r²SCAN", "program": "dft", "known_error": "In our tests on 74 crystals, none a known magnet or with a U, 83 quadrupole couplings lay typically 10% from the measured ones, but small ones can be far off, and in four salts with nearly degenerate d orbitals Fe's Mössbauer splittings were mostly 1.6 to 3 times too large."}, "notes": ["The gradients are for atoms at rest. Vzz is the tensor's principal value of largest size. A coupling is the size of eQVzz/h, for the isotope's tabulated quadrupole moment Q (Stone, IAEA, INDC(NDS)-0833, 2021).", "Spin–orbit coupling is left out, which can move the gradients at and beside Eu. In our tests it moved some heavy elements' by next to nothing, and Bi's in Bi₂Se₃ by over half.", "The gradients are those of the magnetic state, whose order, uneven filling of the orbitals or slight distortion can give a site a gradient or an asymmetry that the structure's symmetry forbids. Where it makes a site's atoms differ, the largest is given. An NQR line leaves out the hyperfine field of that order, which would split it.", "The remaining notes are on the crystal's structure and ground state.", "r²SCAN can make the volume of a compound of divalent Eu 5% too small. It also binds trivalent Eu too weakly, by about 0.6 eV for each Eu atom beyond its usual error, in our test against measurement.", "r²SCAN can choose the wrong magnetic order in a metal."], "caution": "Some of these results are doubtful; see the notes after them.", "values": {"sites": {"Eu": {"Vzz_1e21_V_per_m2": null}, "Cu": {"Vzz_1e21_V_per_m2": 1.58, "asymmetry": 0.0, "Vzz_axis": "along c", "isotope": "63Cu", "quadrupole_coupling_size_MHz": 8.4, "highest_NQR_line_MHz": 4.2}, "O": {"Vzz_1e21_V_per_m2": -0.18, "asymmetry": 0.0, "isotope": "17O", "quadrupole_coupling_size_MHz": 0.114, "highest_NQR_line_MHz": 0.034}, "Se": {"Vzz_1e21_V_per_m2": -6.19, "asymmetry": 0.0}}}, "structure": {"origin_choice": 2, "cell": {"a": 3.964, "c": 8.943}, "sites": [["Eu", "2c", 0.25, 0.25, 0.3719], ["Cu", "2a", 0.75, 0.25, 0], ["O", "2b", 0.75, 0.25, 0.5], ["Se", "2c", 0.25, 0.25, 0.8338]], "relaxed_in": "r²SCAN", "starting_structure": "a calculated one from the Materials Project"}, "ground_state": {"method": "r²SCAN", "program": "dft", "energy_above_hull_meV_per_atom": 0, "magnetic_order": "ferromagnetic", "kind_of_order_is_decided_in_this_method": false}, "notes_on_the_results": {"notes": ["In 10²¹ V/m², Vzz comes out as +14.7 (asymmetry 0.00) at Eu. That isn't given as a value, since the f shell isn't half full, and this calculation can't be relied on for which of its orbitals are filled.", "By Löwdin's projections, Cu's d orbitals hold 9.78 electrons, and dxy + dx²−y² − (dxz + dyz)/2 − dz² is +0.04, with z along the axis of Vzz. These counts move charge from anions to cations, so they compare only between sites with like neighbours, and to about 0.03 electron. A positive imbalance makes Vzz more positive, but uneven p orbitals, which aren't counted, often outweigh it.", "At O and Se, a coarser mesh of k-points may change the gradient by up to a quarter, or by 0.04 × 10²¹ V/m² where it is small.", "The remaining notes are on the crystal's structure and ground state.", "Its Eu has a moment of about 6 μB, which marks it as trivalent, or nearly so. The real trivalent ion has no moment in its ground state, since its orbital moment, which is left out here, cancels its spin. r²SCAN also puts its one empty majority-spin 4f level at or just above the Fermi level, which closes any real gap or makes it far too narrow.", "The magnetic order is undecided, since the lowest states are too close to rank with confidence.", "r²SCAN puts europium's filled 4f states too high, which often closes a gap, and then makes its magnetic order unreliable. In that functional the crystal's electrons nearly fill whole bands, so the real one may well be a semiconductor."]}, "run_times": {"this_property": ["r²SCAN single point with electric field gradients, 2 runs (8 atoms, spin-polarised): 47 s (1,280 k-points) and 70 s (2,700 k-points) on 16 vCPUs (AMD EPYC).", "r²SCAN single point (8 atoms, 648 k-points, spin-polarised): 96 s on 4 vCPUs (AMD EPYC).", "Together these used 38 vCPU-minutes."]}}